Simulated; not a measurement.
{"formula": "Li2Ba6Pb3(P4O13)2(P2O7)2", "space_group": "P-1", "property": "spin–orbit splittings at the band edges", "method": {"name": "r²SCAN with spin–orbit coupling", "program": "dft", "known_error": "In our tests on 11 semiconductors with no atom heavier than tellurium, r²SCAN's split-off energies were typically 5% under the measured ones (in Carrier and Wei, arXiv:cond-mat/0403409), while its gaps are usually too narrow, and its spin splittings have had only one test against measurement (Sakano et al., arXiv:1205.3005)."}, "notes": ["The bands, and so the gap, were made self-consistent with spin–orbit coupling, with no atom moved.", "The crystal has an inversion, which with time reversal keeps every level twofold, so no band's spins are split.", "Coordinates of k are in the reciprocal axes of the conventional cell.", "The remaining notes are on the crystal's structure and ground state.", "The gap in r²SCAN is typically 20 to 30% too narrow, by our tests.", "With spin–orbit coupling a gap in r²SCAN is usually too narrow, so it needn't be nearer the real one than the gap without."], "caution": "The crystal's structure or ground state is in some doubt; see the notes after the results.", "values": {"r²SCAN_gap_without_the_coupling_eV": 4.64, "r²SCAN_gap_with_the_coupling_eV": 4.15, "valence_top_at": "near k = (0.4, −0.06, 0.44)", "conduction_bottom_at": "zone-boundary point k = (0, 0, 0.5)", "valence_spin_splitting_meV": 0, "valence_spin_splitting_coefficient_α_eV_Å": 0, "conduction_spin_splitting_meV": 0, "conduction_spin_splitting_coefficient_α_eV_Å": 0}, "structure": {"cell": {"a": 7.576, "b": 7.861, "c": 15.743, "alpha": 80.48, "beta": 84.79, "gamma": 78.63}, "sites": [["Li", "2i", 0.0068, 0.4903, 0.3088], ["Ba", "2i", 0.1616, 0.0047, 0.243], ["Ba", "2i", 0.2394, 0.6483, 0.4923], ["Ba", "2i", 0.4072, 0.6651, 0.7487], ["Pb", "1a", 0, 0, 0], ["Pb", "2i", 0.3869, 0.3036, 0.0045], ["P", "2i", 0.0314, 0.5931, 0.8779], ["P", "2i", 0.1829, 0.0497, 0.5923], ["P", "2i", 0.2152, 0.6342, 0.1436], ["P", "2i", 0.2726, 0.2566, 0.4233], ["P", "2i", 0.3318, 0.0323, 0.8437], ["P", "2i", 0.3832, 0.2595, 0.678], ["O", "2i", 0.0088, 0.1673, 0.6117], ["O", "2i", 0.0409, 0.645, 0.7805], ["O", "2i", 0.0482, 0.5862, 0.0997], ["O", "2i", 0.0945, 0.3855, 0.427], ["O", "2i", 0.1004, 0.2662, 0.0788], ["O", "2i", 0.1786, 0.9577, 0.818], ["O", "2i", 0.174, 0.6192, 0.2396], ["O", "2i", 0.1894, 0.8573, 0.6189], ["O", "2i", 0.2179, 0.5476, 0.9133], ["O", "2i", 0.2233, 0.8219, 0.1016], ["O", "2i", 0.2459, 0.0787, 0.493], ["O", "2i", 0.2588, 0.4284, 0.6488], ["O", "2i", 0.295, 0.0877, 0.9327], ["O", "2i", 0.3159, 0.1886, 0.3385], ["O", "2i", 0.3406, 0.0973, 0.64], ["O", "2i", 0.3379, 0.2179, 0.7794], ["O", "2i", 0.3835, 0.5058, 0.1175], ["O", "2i", 0.4195, 0.7453, 0.3387], ["O", "2i", 0.4248, 0.3281, 0.4533], ["O", "2i", 0.4864, 0.086, 0.168]], "relaxed_in": "r²SCAN", "starting_structure": "a measured one from the Crystallography Open Database"}, "ground_state": {"method": "r²SCAN", "program": "dft", "energy_above_hull_meV_per_atom": 0, "magnetic_order": "none"}, "notes_on_the_results": {"notes": ["Without the coupling, neither edge is a threefold level that lies clear of the other bands, so no split-off energy is given.", "The remaining notes are on the crystal's structure and ground state.", "The ground state's band edges weren't searched for again with spin–orbit coupling, so its gap with that may be too wide."]}, "run_times": {"this_property": ["r²SCAN+SOC single point with band energies (63 atoms, 12 k-points, with a search for the band edges over many further k-points): 69 s on 16 vCPUs (AMD EPYC)."]}}